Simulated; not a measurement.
{"formula": "Ca2PtN2", "space_group": "I4/mmm", "property": "orbital make-up of the electronic states", "method": {"name": "r²SCAN, with Löwdin's projections of the states", "program": "our DFT code", "known_error": "In our tests on 61 crystals, our DFT code and VASP agreed within 0.05 eV on a centre and 1 point on a share nine times in ten, but another choice of orbitals often changes a share by 10 to 60% of itself, and typically moves a centre by 0.1 eV, or by 0.3 for an early metal's d and 0.7 for a metal's p."}, "notes": ["Our DFT code projects the states on free atoms' orbitals, made orthogonal by Löwdin's method, and our own script averages over energy, so counts and shares are approximate.", "A shell's centre is the mean energy of the middle 80% of its filled states, over all its element's atoms, and its marks are the means around their 10% and 90% points. Its count includes its share of the bonds, so a formally empty shell has one too.", "What a shell has below the lowest energy that is counted, as in the 2s bands of N, O and F, is left out, so its count can be short.", "Energies are from the valence-band top, and states are counted down to −12 eV. A shell may have gaps between its marks, so its centre is a mean and needn't be a level. Weight in a distant band can pull a mark far out, and the centre too.", "The shares of the highest filled and the lowest empty state are means over any states that are degenerate with them. Those within 0.3 eV can differ, since a flatter band nearby can outweigh that state.", "The rest of the states lies in shells that aren't named, such as most elements' outer s, or in no orbital, as between the atoms. Most metals' empty p shells aren't projected on, so their neighbours' counts and shares take in part of that weight.", "The empty d shell of Ca is projected on for the shares, and not for the counts.", "The d shell of Ca is wide enough to take in part of the neighbours' states, so its weight in the filled states can be too high.", "These states are calculated without spin–orbit coupling, which would split Pt 5d, and could mix or swap the make-up of the band edges.", "The remaining notes are on the crystal's structure and ground state.", "The magnetic orders were compared without spin–orbit coupling, which is strong on Pt, and can change which is lowest.", "r²SCAN can choose the wrong magnetic order, or give one to a crystal that really has none."], "caution": "The crystal's structure or ground state is in some doubt; see the notes after the results.", "values": {"filled_shells": {"Pt 5d": {"electrons_per_atom": 8.4, "centre_eV": -3.7, "lower_mark_eV": -5.5, "upper_mark_eV": -1.4}, "N 2p": {"electrons_per_atom": 4.5, "centre_eV": -2.96, "lower_mark_eV": -5.5, "upper_mark_eV": -1.0}}, "shares_within_0.3_eV_of_the_valence_band_top_percent": {"N 2p": 62, "Pt 5d": 31, "Ca 3d": 5, "the rest": 3}, "shares_within_0.3_eV_of_the_conduction_band_bottom_percent": {"N 2p": 44, "Pt 5d": 33, "Ca 3d": 19, "the rest": 3}, "shares_of_the_highest_filled_state_percent": {"N 2p": 68, "Pt 5d": 30, "the rest": 2}, "shares_of_the_lowest_empty_state_percent": {"N 2p": 43, "Pt 5d": 27, "Ca 3d": 27, "the rest": 3}}, "structure": {"cell": {"a": 3.59, "c": 12.476}, "sites": [["Ca", "4e", 0, 0, 0.3474], ["Pt", "2a", 0, 0, 0], ["N", "4e", 0, 0, 0.1533]], "relaxed_in": "r²SCAN", "starting_structure": "a calculated one, made by putting other elements into a structure from the Materials Project or the Crystallography Open Database and relaxing it with the learned potential PET-OMat"}, "ground_state": {"method": "r²SCAN", "program": "our DFT code", "energy_above_hull_meV_per_atom": 0, "magnetic_order": "antiferromagnetic"}, "notes_on_the_results": {"notes": ["The remaining notes are on the crystal's structure and ground state.", "Calculated moments can open a gap as narrow as this crystal's in one that is really a metal, as r²SCAN's do in TaSe₂, though a real gap may also be wider."]}, "run_times": {"this_property": ["Our DFT code, r²SCAN single point with density of states, 2 runs (10 atoms, 448 k-points, 1,584-point k-mesh for the density of states, spin-polarised): 19 to 25 s each on 16 vCPUs.", "Of these, the runs added for the analysis of the shells (methods run: r²SCAN) used 6.7 vCPU-minutes.", "Of these, the runs added for the analysis of the band edges (methods run: r²SCAN) used 5.1 vCPU-minutes.", "A calculation may also rest on runs that weren't added for it."]}}